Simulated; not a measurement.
{"formula": "Hf3Ti2As3", "space_group": "P6_3/mcm", "property": "relaxed structure and formation energy", "method": {"name": "r²SCAN", "program": "dft", "known_error": "On compounds other than oxides and halides in our tests, it missed measured formation enthalpies by 0.06 eV per atom and volumes by 1.6% on average. Its competing phases and elements may have used any of our builds. Put on one zero, their energies agreed within 0.13 meV per atom in nine of ten, but about one magnetic run in fifty ended in another state."}, "notes": ["A learned potential took the relaxation's first steps, and DFT finished it. No distortion of lower symmetry was looked for, except any that an order of spins or orbitals brings, so the crystal may be unstable against one.", "The values with spin–orbit coupling rest on a further run, with no atom moved. All the others leave it out.", "The hull is built from a list of measured and predicted phases of these elements, in the same method. Most of those were relaxed by a learned potential and then loosely by DFT, which in a few left the potential's cell as it was.", "In our tests the cohesive energies of 22 transition metals missed by 0.4 eV per atom on average, and a compound carries its elements' errors in proportion.", "The states at the Fermi level are averaged over about 0.1 eV.", "The formation energy is relative to hcp Hf, ω-Ti (lower in r²SCAN than its usual form) and black As (not its usual form).", "Our list of phases has no other structure of this formula, so none was compared."], "structure": {"cell": {"a": 7.774, "c": 5.297}, "sites": [["Hf", "6g", 0.254, 0, 0.25], ["Ti", "4d", "1/3", "2/3", 0], ["As", "6g", 0.6086, 0, 0.25]], "relaxed_in": "r²SCAN", "before_relaxation": {"source": "a calculated one, made by putting other elements into a structure from the Materials Project or the Crystallography Open Database and relaxing it with the learned potential PET-OMat", "space_group": "P6_3/mcm", "cell": {"a": 7.813, "c": 5.306}, "sites": [["Hf", "6g", 0.2531, 0, 0.25], ["Ti", "4d", "1/3", "2/3", 0], ["As", "6g", 0.6072, 0, 0.25]]}}, "values": {"formation_energy_eV_per_atom": -0.946, "energy_above_hull_meV_per_atom": 88, "cohesive_energy_eV_per_atom": 5.58, "band_gap_eV": 0.0, "states_at_fermi_level_per_eV_per_atom": 0.83, "unenhanced_sommerfeld_coefficient_mJ_per_K2_per_mol_of_atoms": 1.97, "density_g_per_cm3": 10.25, "volume_Å3_per_atom": 17.33, "magnetic_order": "none", "formation_energy_with_spin_orbit_eV_per_atom": -0.951, "band_gap_with_spin_orbit_eV": 0.0, "states_at_fermi_level_with_spin_orbit_per_eV_per_atom": 0.8, "dimensions_of_bonding": 3, "is_polar": false, "nearest_neighbours_Å": {"Ti–Ti": 2.65, "Hf–As": 2.67}, "neighbours": {"Hf": "5 As (2 at 2.67, 1 at 2.76 and 2 at 2.86 Å), 4 Ti at 3.23 Å and 6 Hf (4 at 3.30 and 2 at 3.42 Å)", "Ti": "2 Ti at 2.65 Å, 6 As at 2.74 Å and 6 Hf at 3.23 Å", "As": "5 Hf (2 at 2.67, 1 at 2.76 and 2 at 2.86 Å) and 4 Ti at 2.74 Å"}, "lowest_mixture_of_other_formulas": [{"formula": "HfTiAs", "space_group": "Pnma", "share_of_atoms": 0.75, "formation_energy_eV_per_atom": -0.995, "structure_is_from": "OQMD"}, {"formula": "HfAs", "space_group": "P6_3/mmc", "share_of_atoms": 0.25, "formation_energy_eV_per_atom": -1.151, "structure_is_from": "the Materials Project"}], "energy_above_that_mixture_meV_per_atom": 88}, "notes_on_the_results": {"notes": ["Through its 5 As, Hf shares faces with 4 Ti, edges with 6 Hf, and corners with 8 Hf (Hf–As–Hf 80 to 140°) and 8 Ti. Through its 6 As, Ti shares faces with 6 Hf and 2 Ti, edges with 3 Ti, and corners with 12 Hf and 6 Ti (Ti–As–Ti 144°).", "No lower state came from starting with parallel or opposed spins."]}, "run_times": {"relaxation_and_ground_state": ["The learned potential PET-MAD, first guess at the structure, which DFT may not use (16 atoms): 15 s on 4 vCPUs (AMD EPYC).", "r²SCAN single point, 16 runs (16 atoms): from 10 s (175 k-points, light settings) to 2.1 min (175 k-points, spin-polarised, light settings) on 4 vCPUs, summing to 12 min.", "r²SCAN single point, 2 runs (32 atoms, spin-polarised, light settings): 60 s (126 k-points) and 68 s (100 k-points) on 16 vCPUs (AMD EPYC).", "r²SCAN relaxation (16 atoms, 175 k-points, 5 steps): 14 s on 16 vCPUs (AMD EPYC).", "r²SCAN single point with band energies (16 atoms, 200 k-points, bands at 104 k-points): 34 s on 4 vCPUs (AMD EPYC 9R45).", "r²SCAN single point with density of states (16 atoms, 96 k-points, 768-point k-mesh for the density of states): 8 s on 16 vCPUs (AMD EPYC).", "r²SCAN+SOC single point with density of states (16 atoms, 96 k-points, 768-point k-mesh for the density of states): 4 s on one H100 GPU.", "Together these used 92 vCPU-minutes and 4 s of an H100."]}}